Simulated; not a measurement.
{"guest": "S", "face": "C49-TiSi₂(021)", "about": "S in place of Si, from the face inwards. That bears on whether it gathers at the face of a growing film of TiSi2, or is buried in it. The face was cut from the crystal with a = 3.54, b = 13.59, c = 3.57 Å, with Si outermost. By rev-vdW-DF2's static energies this ending would take up more Si even at the film's Si-poor limit, so the real face would probably be partly covered.", "method": "Plane-wave PAW DFT in VASP 6.6.1, with its usual datasets at 450 eV. rev-vdW-DF2 made the structures, from the proposals of the learned potential PET-MAD. RPBE, BEEF-vdW and r²SCAN+rVV10 are single points on those, with all lengths scaled to each one's own lattice. The face is an ideal one, in a small cell with no other defect, and energies are electronic unless they say otherwise. The slab is Ti24Si48, 11.8 Å thick with its lowest 24 atoms held, in a cell of 0.81 nm² by 25.3 Å. Its k-mesh is 2×2 shifted for structures and 4×4 shifted for energies, which are extrapolated from a Gaussian smearing of 0.2 eV, and have a dipole correction. The slab's runs have no spin, and each state was tested for a magnet from one start in rev-vdW-DF2. Against rev-vdW-DF2's, lengths are +0.8% in RPBE, -0.1% in BEEF-vdW, -0.4% in r²SCAN+rVV10. The guest is counted from H2S less H2, in the gas, and the atom that it replaces from solid Si, which needn't be in equilibrium with this compound.", "search": "One Si atom was replaced in each of 4 of its planes, which belong to 2 unlike sublattices. Energies are compared within each. At each site, PET-MAD relaxed 32 starts up to 1.5 Å off the site, and DFT the lowest one or two that stayed within 2.4 Å of it and left the other atoms on theirs. Any structure in which whole planes of the film had slid was set aside, even if lower, since these values are for the unfaulted film. The guest may be lower between the atoms, on top of the face, or where a neighbour has filled the site, none of which is sought here, and nor is any barrier.", "known_errors": ["Our check against measurements, mostly quoted ones, had only lone atoms in pure metals, with no halogen and only two on a lattice site. It added the interstitials' zero-point energies. For the deepest H's energy against the enthalpy of solution in the bulk, in 14 cases (H), rev-vdW-DF2 was off by a mean 0.11 eV (24% of their mean size), and by 21% in the changes between them, which met our mark. The first figure is 42% in RPBE, 52% in BEEF-vdW and 23% in r²SCAN+rVV10. For the face's state against the deepest, beside the enthalpy of segregation, in 15 cases (C, S, Si and H), rev-vdW-DF2 was off by a mean 0.29 eV (23% of their mean size), and by 56% in the changes between them, which missed our mark. The first figure is 25% in RPBE, 25% in BEEF-vdW and 30% in r²SCAN+rVV10. Those on a lattice site were off by 0.70 eV (50%) and 0.75 eV (79%), against measurements that we had marked beforehand as weak.", "In random samples, the differences between a case's states and tops moved by a mean 0.01 eV (1% of their mean size) and at most 0.10 eV, in 174 cases, with two more k-points each way in rev-vdW-DF2. Lone atoms' formation energies then moved by a mean 0.01 eV (1% of their mean size) and at most 0.14 eV, in 171 cases. The Bader charges' grid wasn't tested.", "Our DFT code, a second code with its own datasets, differed on the energies between states and tops by a mean 0.02 eV (1% of their mean size) and at most 0.14 eV, in 122 cases, and in r²SCAN+rVV10 by a mean 0.02 eV (1% of their mean size) and at most 0.15 eV, in 122 cases. It didn't repeat the formation energies.", "On lattice sites, a larger slab moved those differences in rev-vdW-DF2 by a mean 0.11 eV (13% of their mean size) and at most 0.53 eV, in 18 cases, and the formation energies by a mean 0.09 eV (5% of their mean size) and at most 0.59 eV, in 20 cases.", "Between the atoms, a larger slab moved those differences in rev-vdW-DF2 by a mean 0.08 eV (4% of their mean size) and at most 0.37 eV, in 9 cases, and the formation energies by a mean 0.05 eV (4% of their mean size) and at most 0.20 eV, in 9 cases.", "With three times the starts, on the same potential, 1 of 119 states and 1 of 15 tops were new or over 0.05 eV lower."], "sites": [{"site_under_the_outermost_atoms_Å": 0.0, "sublattice": "A", "the_guest_lies": "in the site", "formation_energy_eV": {"rev-vdW-DF2": -1.71, "RPBE": -1.19, "BEEF-vdW": -1.56, "r²SCAN+rVV10": -1.7, "range": "0.52 eV, 34% of their mean size", "signs": "agree"}, "energy_over_that_at_5.4_Å_eV": {"rev-vdW-DF2": -1.88, "RPBE": -2.03, "BEEF-vdW": -2.08, "r²SCAN+rVV10": -2.08, "range": "0.20 eV, 10% of their mean size", "signs": "agree"}, "in_rev-vdW-DF2": {"move_off_the_site_Å": 0.09, "height_over_the_clean_face's_outermost_atoms_Å": -0.09, "nearest_neighbours_Å": {"Si": [2.32], "Ti": [2.61, 2.61, 2.63, 2.63]}, "bader_charge_e": -1.13, "largest_move_of_a_film_atom_Å": 0.1, "it_and_its_neighbours_Å": "S 0.00 0.00 -0.09; Si -0.28 0.19 -2.39; Ti -0.37 2.38 -1.10; Ti -2.36 -0.50 -1.10; Ti 0.29 -2.33 -1.27; Ti 2.28 0.55 -1.27"}}, {"site_under_the_outermost_atoms_Å": 0.3, "sublattice": "B", "the_guest_lies": "beside or over the vacancy, rather than in it", "formation_energy_eV": {"rev-vdW-DF2": -1.6, "RPBE": -1.21, "BEEF-vdW": -1.51, "r²SCAN+rVV10": -1.66, "range": "0.45 eV, 30% of their mean size", "signs": "agree"}, "energy_over_that_at_5.1_Å_eV": {"rev-vdW-DF2": -1.91, "RPBE": -2.21, "BEEF-vdW": -2.2, "r²SCAN+rVV10": -2.19, "range": "0.30 eV, 14% of their mean size", "signs": "agree"}, "in_rev-vdW-DF2": {"move_off_the_site_Å": 1.71, "height_over_the_clean_face's_outermost_atoms_Å": 0.51, "nearest_neighbours_Å": {"Si": [2.15], "Ti": [2.54, 2.54]}, "bader_charge_e": -1.12, "largest_move_of_a_film_atom_Å": 0.2, "it_and_its_neighbours_Å": "S 0.00 0.00 0.51; Si -1.74 1.20 0.12; Ti -1.33 -1.23 -1.27; Ti 0.68 1.68 -1.27"}}, {"site_under_the_outermost_atoms_Å": 5.1, "sublattice": "B", "the_guest_lies": "in the site", "formation_energy_eV": {"rev-vdW-DF2": 0.3, "RPBE": 1.0, "BEEF-vdW": 0.69, "r²SCAN+rVV10": 0.54, "range": "0.70 eV, 111% of their mean size", "signs": "agree"}, "in_rev-vdW-DF2": {"move_off_the_site_Å": 0.03, "height_over_the_clean_face's_outermost_atoms_Å": -5.06, "nearest_neighbours_Å": {"Ti": [2.59, 2.59, 2.59, 2.65], "Si": [2.61, 2.61, 2.62, 2.62]}, "bader_charge_e": -1.04, "largest_move_of_a_film_atom_Å": 0.11, "it_and_its_neighbours_Å": "S 0.00 0.00 -5.06; Ti 0.44 -2.40 -4.19; Ti 2.40 0.44 -4.19; Ti -2.08 1.44 -4.48; Si -1.75 -1.03 -3.43; Si 0.35 2.01 -3.43; Si -0.32 -1.99 -6.73; Si 1.75 1.00 -6.73; Ti -0.74 0.51 -7.55"}}, {"site_under_the_outermost_atoms_Å": 5.4, "sublattice": "A", "the_guest_lies": "in the site", "formation_energy_eV": {"rev-vdW-DF2": 0.17, "RPBE": 0.84, "BEEF-vdW": 0.52, "r²SCAN+rVV10": 0.38, "range": "0.67 eV, 140% of their mean size", "signs": "agree"}, "in_rev-vdW-DF2": {"move_off_the_site_Å": 0.16, "height_over_the_clean_face's_outermost_atoms_Å": -5.36, "nearest_neighbours_Å": {"Si": [2.44, 2.71], "Ti": [2.56, 2.56, 2.57, 2.57, 2.65, 2.65]}, "bader_charge_e": -1.22, "largest_move_of_a_film_atom_Å": 0.47, "it_and_its_neighbours_Å": "S 0.00 0.00 -5.36; Si 1.85 -1.28 -6.32; Ti -0.25 2.28 -4.22; Ti -2.22 -0.57 -4.22; Ti 1.08 1.35 -7.27; Ti -0.88 -1.49 -7.27; Ti 2.47 0.40 -4.48; Ti 0.50 -2.45 -4.48; Si 0.72 -0.50 -2.79"}}], "run_times": ["rev-vdW-DF2 single points on a crystal at several volumes in VASP, 2 runs (2 to 6 atoms): 395 to 1,139 s each on 16 vCPUs (AMD EPYC).", "RPBE single points on a crystal at several volumes in VASP, 2 runs (2 to 6 atoms): 23 to 303 s each on 16 vCPUs (AMD EPYC, Intel Xeon).", "BEEF-vdW single points on a crystal at several volumes in VASP, 2 runs (2 to 6 atoms): 395 to 1,017 s each on 16 vCPUs (AMD EPYC).", "r²SCAN+rVV10 single points on a crystal at several volumes in VASP, 2 runs (2 to 6 atoms): 367 to 1,072 s each on 16 vCPUs (AMD EPYC).", "a search with the learned potential PET-MAD, 5 runs (72 atoms): 38 to 83 s each on 16 vCPUs (AMD EPYC, Intel Xeon).", "rev-vdW-DF2 relaxation of a slab in VASP, with the learned potential PET-MAD choosing the steps, 8 runs (72 atoms): 470 to 910 s each on 16 vCPUs (AMD EPYC, Intel Xeon).", "rev-vdW-DF2 single point on a slab in VASP, with Bader's charges by critic2, 6 runs (72 atoms): 662 to 1,124 s each on 16 vCPUs (AMD EPYC, Intel Xeon).", "RPBE, BEEF-vdW and r²SCAN+rVV10 single points on a slab in VASP, 5 runs (72 atoms): 4,184 to 7,289 s each on 16 vCPUs (AMD EPYC, Intel Xeon).", "rev-vdW-DF2 test for spin in VASP, 5 runs (72 atoms): 726 to 1,034 s each on 16 vCPUs (AMD EPYC, Intel Xeon).", "rev-vdW-DF2 relaxation of a molecule, and its single points in four functionals, in VASP, 2 runs (2 to 3 atoms): 132 to 206 s each on 16 vCPUs (AMD EPYC)."]}